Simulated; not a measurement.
{"formula": "K2CeErSe4", "space_group": "P2/m", "property": "magnetic ground state among collinear orders", "method": {"name": "r²SCAN+rVV10", "program": "our DFT code", "known_error": "On compounds of Ce, Yb and the actinides in our tests, it told rightly whether a magnet has a net moment or is an antiferromagnet in 29 of 41, and gave moments to 30 of 43 that have no magnetic order. Its competing phases and elements may have used any of our builds. Put on one zero, their energies agreed within 0.13 meV per atom in nine of ten, but about one magnetic run in fifty ended in another state."}, "notes": ["The moments are spins alone, and a site's is that within a sphere whose radius is about 0.4 of its atom's shortest bond.", "Er is calculated as trivalent, with its 4f electrons held in the core, so their moment and levels are left out. Its PAW file is pslibrary's, regenerated with an added f projector that was set by agreement with VASP.", "r²SCAN leaves the 4f electron of trivalent Ce at the Fermi level, which can make an insulator a metal. A partly filled 4f shell has several states in r²SCAN, and a calculation can end in one that is up to 0.1 eV per atom above the lowest.", "The moment on Ce is the spin alone, without the orbital moment, which opposes the spin and is usually larger."], "caution": "Some of these results are doubtful; see the notes after them.", "values": {"magnetic_order_without_the_4f_moments_of_Er": "ferromagnetic", "kind_of_order_is_decided_in_this_method": false, "net_moment_without_the_4f_moments_of_Er_μB_per_formula_unit": 1.0, "magnetisation_without_the_4f_moments_of_Er_T": 0.049, "site_moments_without_the_4f_moments_of_Er_μB": {"Ce": 1.01}, "list_of_orders": [{"order": "spins opposed in all of the Ce–Ce pairs at 4.25 Å, none at 7.37 Å and none at 7.93 Å", "energy_meV_per_magnetic_atom": -0.3}, {"order": "spins opposed in all of the Ce–Ce pairs at 4.25 Å, none at 7.37 Å and all at 7.93 Å", "energy_meV_per_magnetic_atom": -0.3}, {"order": "spins opposed in all of the Ce–Ce pairs at 4.25 Å, all at 7.37 Å and none at 7.93 Å", "energy_meV_per_magnetic_atom": 0.0}, {"order": "spins opposed in all of the Ce–Ce pairs at 4.25 Å, all at 7.37 Å and all at 7.93 Å", "energy_meV_per_magnetic_atom": 0.0}, {"order": "parallel spins", "energy_meV_per_magnetic_atom": 0}]}, "structure": {"cell": {"a": 7.366, "b": 4.246, "c": 7.933, "beta": 107.95}, "sites": [["K", "1a", 0, 0, 0], ["K", "1e", 0.5, 0.5, 0], ["Ce", "1f", 0, 0.5, 0.5], ["Er", "1g", 0.5, 0, 0.5], ["Se", "2m", 0.2488, 0, 0.7119], ["Se", "2n", 0.2747, 0.5, 0.2929]], "relaxed_in": "r²SCAN+rVV10", "starting_structure": "a calculated one from the Alexandria database"}, "ground_state": {"method": "r²SCAN+rVV10", "program": "our DFT code", "energy_above_hull_meV_per_atom": 10}, "notes_on_the_results": {"notes": ["By their coarse meshes of k-points, the list's energies can be several meV off.", "The magnetic order is undecided, since the lowest states are too close to rank with confidence. One of them has opposed spins and no net moment, and the values are for another.", "No state is clearly lower than this one, of those found from nine collinear starts. The list's distances and energies, per Ce, are from rougher runs with fewer k-points, on the structure relaxed from parallel spins. With the full k-points, and relaxed only where that promised a gain, the best other state lies 0.3 meV per Ce lower. That is so slight that parallel spins are shown by convention. The gap depends on the order: in r²SCAN+rVV10 and on the same k-points, another state, with opposed spins and no net moment, has a gap that is 0.08 eV wider. The list leaves out further states, from 0.0 up.", "Beside the open 4f shell of trivalent Ce, the gap in r²SCAN+rVV10 usually opens at the 4f levels, and one of this size was typically a third of HSE06's in our tests."]}}